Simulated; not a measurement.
{"material": "Si₀.₄₃₇₅Ge₀.₅₆₂₅/Si₀.₂₈₁₂₅Ge₀.₇₁₈₇₅ on Si₀.₄₃₇₅Ge₀.₅₆₂₅(001)", "family": "junctions of silicon, germanium and tin", "design": {"substrate": "Si0.4375Ge0.5625", "face": "001", "first": "Si0.4375Ge0.5625", "second": "Si0.28125Ge0.71875"}, "junction": "Si₀.₄₃₇₅Ge₀.₅₆₂₅/Si₀.₂₈₁₂₅Ge₀.₇₁₈₇₅ on Si₀.₄₃₇₅Ge₀.₅₆₂₅(001)", "substrate": "Si0.4375Ge0.5625", "face": "001", "method": "VASP. Each layer is strained to the substrate's lattice and relaxed in r²SCAN+rVV10. Its band edges are HSE06's, plus the shift that spin–orbit coupling gives the valence edge in r²SCAN. A superlattice of the two, relaxed in r²SCAN, lines them up. An alloy's conduction edge is the centre of its lowest unfolded valley. Its valence edge comes from the centre of its cell's three top levels, split again by the standard three-band formula, with its parents' calculated splitting under this strain and the cell's own strength of spin–orbit coupling.", "check_against_measurements": {"summary": "Against 19 measured junctions on (001), the barrier for holes missed by 0.10 eV on average, which passed narrowly. Most were measured by only one laboratory each, 17 have pure silicon as one side, and only three differ in tin, by up to 10%. The four barriers for electrons all join silicon to alloys with at most 35% germanium, so those in germanium-rich or tin alloys are unchecked, as are junctions of germanium with its tin alloys, the (110) face and the gaps.", "properties": {"barrier for holes": {"bar": "met", "least_change_taken_as_resolved": "0.2 eV"}, "barrier for electrons": {"bar": "missed, with only four measured junctions against the six needed, though those were 0.05 eV off on average", "least_change_taken_as_resolved": "0.2 eV"}}}, "limits": "The atoms are at rest and the interfaces abrupt. Each layer is taken as coherent and uniform, whether or not it could be grown so. This method's gaps are mostly too small, by up to about 0.3 eV in cubic III–V compounds, 0.5 in cubic II–VI ones and 0.9 in ZnO, so it can close a narrow gap that is really open. Against the centre of the top levels in cells of 256 atoms, in r²SCAN without spin–orbit coupling, an alloy's valence edge was mostly within 0.04 eV, but up to 0.12 too low in alloys of very unlike anions, whose highest, partly localised level lay up to 0.18 above it. The small cell also mixes the valleys, so the conduction edge can lie 0.3 eV above the cell's lowest level, and is then uncertain by about 0.1.", "definition": "A barrier is the step in energy that a carrier meets in passing from the first layer into the second, as the mean of the superlattice's two interfaces. For electrons it is the second layer's conduction edge less the first's, and for holes the first layer's valence edge less the second's.", "barriers_eV": {"HSE06": {"electrons": 0.106, "holes": -0.153}, "HSE06 with spin–orbit coupling": {"electrons": 0.106, "holes": -0.165}}, "alignment_as_calculated": "of type II, with electrons in the first layer and holes in the second, whose edges lie 0.79 eV apart, though its smaller barrier is near enough to zero for the method's error to change the type", "first_layer": {"material": "Si0.4375Ge0.5625", "cell": "one special quasirandom structure of 32 atoms", "unstrained_a_by_Vegards_law_A": 5.555, "mean_strain_in_plane_percent": 0.0, "strain_along_growth_axis_percent": -0.26, "mean_tensile_stress_in_plane_GPa": 0.3, "mean_bond_lengths_A": {"Ge–Ge": 2.439, "Si–Ge": 2.398, "Si–Si": 2.36}, "band_gap_eV": {"HSE06": 1.022, "HSE06 with spin–orbit coupling": 0.958}, "HSE06_valleys_above_conduction_edge_eV": {"Δ": [0.05, 0.05, 0.0], "X": [0.17, 0.18, 0.12], "L": [0.37, 0.38, 0.38, 0.36], "Γ": [1.29]}, "splitting_of_top_two_valence_bands_from_its_parents_under_this_strain_eV": 0.0, "small_cells_own_highest_level_above_the_valence_edge_eV": 0.004, "structure_before_relaxing": {"cell_A": [[7.856, 0.0, 0.0], [0.0, 7.856, 0.0], [0.0, 0.0, 11.11]], "symbols": ["Si", "Ge", "Ge", "Si", "Si", "Si", "Ge", "Si", "Ge", "Ge", "Si", "Si", "Ge", "Ge", "Si", "Ge", "Ge", "Si", "Ge", "Si", "Ge", "Si", "Ge", "Ge", "Ge", "Ge", "Si", "Ge", "Ge", "Si", "Si", "Ge"], "positions_A": [[0.0, 0.0, 0.694], [1.964, 0.0, 2.083], [1.964, 1.964, 3.472], [0.0, 1.964, 4.861], [0.0, 0.0, 6.249], [1.964, 0.0, 7.638], [1.964, 1.964, 9.027], [0.0, 1.964, 10.416], [0.0, 3.928, 0.694], [1.964, 3.928, 2.083], [1.964, 5.892, 3.472], [0.0, 5.892, 4.861], [0.0, 3.928, 6.249], [1.964, 3.928, 7.638], [1.964, 5.892, 9.027], [0.0, 5.892, 10.416], [3.928, 0.0, 0.694], [5.892, 0.0, 2.083], [5.892, 1.964, 3.472], [3.928, 1.964, 4.861], [3.928, 0.0, 6.249], [5.892, 0.0, 7.638], [5.892, 1.964, 9.027], [3.928, 1.964, 10.416], [3.928, 3.928, 0.694], [5.892, 3.928, 2.083], [5.892, 5.892, 3.472], [3.928, 5.892, 4.861], [3.928, 3.928, 6.249], [5.892, 3.928, 7.638], [5.892, 5.892, 9.027], [3.928, 5.892, 10.416]]}, "structure_after_relaxing": {"cell_A": [[7.856, 0.0, 0.0], [0.0, 7.856, 0.0], [0.0, 0.0, 11.081]], "symbols": ["Si", "Ge", "Ge", "Si", "Si", "Si", "Ge", "Si", "Ge", "Ge", "Si", "Si", "Ge", "Ge", "Si", "Ge", "Ge", "Si", "Ge", "Si", "Ge", "Si", "Ge", "Ge", "Ge", "Ge", "Si", "Ge", "Ge", "Si", "Si", "Ge"], "positions_A": [[-0.029, 0.013, 0.692], [1.93, -0.022, 2.083], [1.957, 1.955, 3.52], [-0.008, 1.933, 4.892], [-0.001, -0.014, 6.233], [1.931, -0.022, 7.601], [1.926, 1.925, 9.006], [-0.009, 1.931, 10.41], [-0.001, 3.912, 0.665], [1.951, 3.951, 2.112], [1.928, 5.902, 3.488], [-0.006, 5.925, 4.838], [-0.031, 3.942, 6.205], [1.951, 3.949, 7.628], [1.954, 5.928, 8.976], [-0.008, 5.926, 10.355], [3.959, -0.016, 0.721], [5.926, -0.022, 2.083], [5.9, 1.925, 3.491], [3.936, 1.951, 4.867], [3.928, 0.014, 6.261], [5.923, -0.022, 7.6], [5.93, 1.956, 8.976], [3.936, 1.952, 10.385], [3.928, 3.946, 0.692], [5.905, 3.951, 2.111], [5.93, 5.929, 3.462], [3.936, 5.905, 4.81], [3.958, 3.913, 6.233], [5.905, 3.949, 7.625], [5.901, 5.899, 8.948], [3.935, 5.907, 10.324]]}}, "second_layer": {"material": "Si0.28125Ge0.71875", "cell": "one special quasirandom structure of 32 atoms", "unstrained_a_by_Vegards_law_A": 5.589, "mean_strain_in_plane_percent": -0.61, "strain_along_growth_axis_percent": 0.26, "mean_tensile_stress_in_plane_GPa": -0.8, "mean_bond_lengths_A": {"Ge–Ge": 2.435, "Si–Ge": 2.395, "Si–Si": 2.36}, "band_gap_eV": {"HSE06": 0.975, "HSE06 with spin–orbit coupling": 0.9}, "HSE06_valleys_above_conduction_edge_eV": {"Δ": [0.0, 0.0, 0.06], "X": [0.14, 0.1, 0.14], "L": [0.19, 0.2, 0.17, 0.19], "Γ": [0.88]}, "splitting_of_top_two_valence_bands_from_its_parents_under_this_strain_eV": 0.052, "small_cells_own_highest_level_above_the_valence_edge_eV": -0.002, "structure_before_relaxing": {"cell_A": [[7.856, 0.0, 0.0], [0.0, 7.856, 0.0], [0.0, 0.0, 11.242]], "symbols": ["Si", "Si", "Si", "Ge", "Ge", "Si", "Ge", "Ge", "Ge", "Ge", "Ge", "Si", "Ge", "Ge", "Ge", "Si", "Ge", "Si", "Ge", "Ge", "Ge", "Ge", "Ge", "Ge", "Si", "Ge", "Ge", "Ge", "Ge", "Ge", "Ge", "Si"], "positions_A": [[0.0, 0.0, 0.703], [1.964, 0.0, 2.108], [1.964, 1.964, 3.513], [0.0, 1.964, 4.919], [0.0, 0.0, 6.324], [1.964, 0.0, 7.729], [1.964, 1.964, 9.134], [0.0, 1.964, 10.54], [0.0, 3.928, 0.703], [1.964, 3.928, 2.108], [1.964, 5.892, 3.513], [0.0, 5.892, 4.919], [0.0, 3.928, 6.324], [1.964, 3.928, 7.729], [1.964, 5.892, 9.134], [0.0, 5.892, 10.54], [3.928, 0.0, 0.703], [5.892, 0.0, 2.108], [5.892, 1.964, 3.513], [3.928, 1.964, 4.919], [3.928, 0.0, 6.324], [5.892, 0.0, 7.729], [5.892, 1.964, 9.134], [3.928, 1.964, 10.54], [3.928, 3.928, 0.703], [5.892, 3.928, 2.108], [5.892, 5.892, 3.513], [3.928, 5.892, 4.919], [3.928, 3.928, 6.324], [5.892, 3.928, 7.729], [5.892, 5.892, 9.134], [3.928, 5.892, 10.54]]}, "structure_after_relaxing": {"cell_A": [[7.856, 0.0, 0.0], [0.0, 7.856, 0.0], [0.0, 0.0, 11.207]], "symbols": ["Si", "Si", "Si", "Ge", "Ge", "Si", "Ge", "Ge", "Ge", "Ge", "Ge", "Si", "Ge", "Ge", "Ge", "Si", "Ge", "Si", "Ge", "Ge", "Ge", "Ge", "Ge", "Ge", "Si", "Ge", "Ge", "Ge", "Ge", "Ge", "Ge", "Si"], "positions_A": [[0.004, -0.023, 0.728], [1.937, 0.013, 2.095], [1.963, 1.937, 3.457], [0.03, 1.955, 4.869], [0.031, -0.028, 6.304], [1.963, -0.013, 7.718], [1.959, 1.934, 9.094], [0.005, 1.926, 10.535], [0.009, 3.951, 0.678], [1.986, 3.912, 2.096], [1.937, 5.918, 3.49], [0.005, 5.9, 4.891], [0.004, 3.955, 6.268], [1.955, 3.941, 7.717], [1.964, 5.923, 9.147], [0.009, 5.928, 10.54], [3.924, -0.026, 0.734], [5.92, -0.011, 2.074], [5.892, 1.934, 3.462], [3.897, 1.946, 4.868], [3.897, -0.001, 6.328], [5.893, -0.01, 7.712], [5.897, 1.96, 9.117], [3.923, 1.98, 10.534], [3.919, 3.955, 0.685], [5.87, 3.941, 2.073], [5.92, 5.924, 3.496], [3.924, 5.908, 4.891], [3.924, 3.928, 6.291], [5.901, 3.937, 7.711], [5.892, 5.896, 9.171], [3.919, 5.88, 10.541]]}}, "superlattice_before_relaxing": {"cell_A": [[7.856, 0.0, 0.0], [0.0, 7.856, 0.0], [0.0, 0.0, 33.432]], "symbols": ["Si", "Ge", "Ge", "Si", "Si", "Si", "Ge", "Si", "Ge", "Ge", "Si", "Si", "Ge", "Ge", "Si", "Ge", "Ge", "Si", "Ge", "Si", "Ge", "Si", "Ge", "Ge", "Ge", "Ge", "Si", "Ge", "Ge", "Si", "Si", "Ge", "Si", "Ge", "Ge", "Si", "Ge", "Ge", "Si", "Si", "Ge", "Si", "Ge", "Si", "Ge", "Ge", "Si", "Ge", "Si", "Si", "Si", "Ge", "Ge", "Si", "Ge", "Ge", "Ge", "Ge", "Ge", "Si", "Ge", "Ge", "Ge", "Si", "Ge", "Si", "Ge", "Ge", "Ge", "Ge", "Ge", "Ge", "Si", "Ge", "Ge", "Ge", "Ge", "Ge", "Ge", "Si", "Si", "Si", "Si", "Ge", "Ge", "Ge", "Ge", "Si", "Ge", "Si", "Ge", "Ge", "Si", "Ge", "Ge", "Ge"], "positions_A": [[7.827, 0.013, 0.692], [1.93, 7.834, 2.083], [1.957, 1.955, 3.52], [7.848, 1.933, 4.892], [7.855, 7.842, 6.233], [1.931, 7.834, 7.601], [1.926, 1.925, 9.006], [7.847, 1.931, 10.41], [7.855, 3.912, 0.665], [1.951, 3.951, 2.112], [1.928, 5.902, 3.488], [7.85, 5.925, 4.838], [7.825, 3.942, 6.205], [1.951, 3.949, 7.628], [1.954, 5.928, 8.976], [7.848, 5.926, 10.355], [3.959, 7.84, 0.721], [5.926, 7.834, 2.083], [5.9, 1.925, 3.491], [3.936, 1.951, 4.867], [3.928, 0.014, 6.261], [5.923, 7.834, 7.6], [5.93, 1.956, 8.976], [3.936, 1.952, 10.385], [3.928, 3.946, 0.692], [5.905, 3.951, 2.111], [5.93, 5.929, 3.462], [3.936, 5.905, 4.81], [3.958, 3.913, 6.233], [5.905, 3.949, 7.625], [5.901, 5.899, 8.948], [3.935, 5.907, 10.324], [7.827, 0.013, 11.773], [1.93, 7.834, 13.163], [1.957, 1.955, 14.6], [7.848, 1.933, 15.972], [7.855, 3.912, 11.746], [1.951, 3.951, 13.193], [1.928, 5.902, 14.569], [7.85, 5.925, 15.919], [3.959, 7.84, 11.801], [5.926, 7.834, 13.164], [5.9, 1.925, 14.572], [3.936, 1.951, 15.948], [3.928, 3.946, 11.773], [5.905, 3.951, 13.191], [5.93, 5.929, 14.543], [3.936, 5.905, 15.891], [0.004, 7.833, 17.35], [1.937, 0.013, 18.717], [1.963, 1.937, 20.079], [0.03, 1.955, 21.49], [0.031, 7.828, 22.925], [1.963, 7.843, 24.339], [1.959, 1.934, 25.715], [0.005, 1.926, 27.156], [0.009, 3.951, 17.299], [1.986, 3.912, 18.717], [1.937, 5.918, 20.111], [0.005, 5.9, 21.512], [0.004, 3.955, 22.889], [1.955, 3.941, 24.338], [1.964, 5.923, 25.768], [0.009, 5.928, 27.162], [3.924, 7.83, 17.355], [5.92, 7.845, 18.695], [5.892, 1.934, 20.083], [3.897, 1.946, 21.489], [3.897, 7.855, 22.949], [5.893, 7.846, 24.333], [5.897, 1.96, 25.738], [3.923, 1.98, 27.155], [3.919, 3.955, 17.307], [5.87, 3.941, 18.694], [5.92, 5.924, 20.117], [3.924, 5.908, 21.512], [3.924, 3.928, 22.913], [5.901, 3.937, 24.332], [5.892, 5.896, 25.792], [3.919, 5.88, 27.162], [0.004, 7.833, 28.557], [1.937, 0.013, 29.924], [1.963, 1.937, 31.286], [0.03, 1.955, 32.697], [0.009, 3.951, 28.507], [1.986, 3.912, 29.925], [1.937, 5.918, 31.319], [0.005, 5.9, 32.719], [3.924, 7.83, 28.563], [5.92, 7.845, 29.903], [5.892, 1.934, 31.29], [3.897, 1.946, 32.697], [3.919, 3.955, 28.514], [5.87, 3.941, 29.901], [5.92, 5.924, 31.325], [3.924, 5.908, 32.719]]}, "superlattice_after_relaxing": {"cell_A": [[7.856, 0.0, 0.0], [0.0, 7.856, 0.0], [0.0, 0.0, 33.432]], "symbols": ["Si", "Ge", "Ge", "Si", "Si", "Si", "Ge", "Si", "Ge", "Ge", "Si", "Si", "Ge", "Ge", "Si", "Ge", "Ge", "Si", "Ge", "Si", "Ge", "Si", "Ge", "Ge", "Ge", "Ge", "Si", "Ge", "Ge", "Si", "Si", "Ge", "Si", "Ge", "Ge", "Si", "Ge", "Ge", "Si", "Si", "Ge", "Si", "Ge", "Si", "Ge", "Ge", "Si", "Ge", "Si", "Si", "Si", "Ge", "Ge", "Si", "Ge", "Ge", "Ge", "Ge", "Ge", "Si", "Ge", "Ge", "Ge", "Si", "Ge", "Si", "Ge", "Ge", "Ge", "Ge", "Ge", "Ge", "Si", "Ge", "Ge", "Ge", "Ge", "Ge", "Ge", "Si", "Si", "Si", "Si", "Ge", "Ge", "Ge", "Ge", "Si", "Ge", "Si", "Ge", "Ge", "Si", "Ge", "Ge", "Ge"], "positions_A": [[7.837, -0.019, 0.681], [1.925, 7.833, 2.09], [1.953, 1.955, 3.523], [7.848, 1.932, 4.896], [7.854, 7.841, 6.233], [1.931, 7.832, 7.601], [1.925, 1.923, 9.01], [7.845, 1.929, 10.417], [7.86, 3.944, 0.655], [1.949, 3.95, 2.114], [1.929, 5.901, 3.491], [7.847, 5.925, 4.835], [7.824, 3.944, 6.205], [1.951, 3.95, 7.629], [1.954, 5.929, 8.978], [7.847, 5.927, 10.358], [3.95, 7.855, 0.727], [5.931, 7.841, 2.071], [5.905, 1.924, 3.492], [3.937, 1.951, 4.865], [3.929, 0.015, 6.261], [5.924, 7.833, 7.601], [5.931, 1.955, 8.978], [3.938, 1.951, 10.389], [3.923, 3.929, 0.689], [5.906, 3.944, 2.103], [5.929, 5.93, 3.451], [3.938, 5.905, 4.808], [3.96, 3.912, 6.233], [5.906, 3.949, 7.627], [5.902, 5.899, 8.949], [3.936, 5.906, 10.325], [7.824, 0.011, 11.783], [1.932, 7.834, 13.167], [1.963, 1.952, 14.606], [7.852, 1.93, 15.967], [7.855, 3.913, 11.752], [1.951, 3.951, 13.201], [1.928, 5.905, 14.575], [7.859, 5.931, 15.936], [3.961, 7.837, 11.807], [5.923, 7.832, 13.18], [5.895, 1.928, 14.585], [3.934, 1.969, 15.968], [3.928, 3.948, 11.779], [5.905, 3.953, 13.202], [5.93, 5.927, 14.566], [3.928, 5.888, 15.913], [0.004, 7.856, 17.328], [1.931, 0.02, 18.705], [1.96, 1.94, 20.069], [0.031, 1.956, 21.487], [0.033, 7.825, 22.921], [1.964, 7.842, 24.336], [1.96, 1.933, 25.712], [0.006, 1.926, 27.156], [-0.002, 3.933, 17.276], [1.986, 3.907, 18.691], [1.937, 5.917, 20.092], [0.006, 5.9, 21.501], [0.005, 3.958, 22.884], [1.955, 3.942, 24.335], [1.964, 5.924, 25.768], [0.01, 5.928, 27.162], [3.925, 7.87, 17.356], [5.925, 7.851, 18.686], [5.895, 1.933, 20.079], [3.896, 1.947, 21.482], [3.895, 7.854, 22.943], [5.892, 7.845, 24.331], [5.896, 1.961, 25.738], [3.921, 1.981, 27.156], [3.931, 3.918, 17.292], [5.871, 3.936, 18.687], [5.921, 5.926, 20.104], [3.924, 5.908, 21.499], [3.923, 3.929, 22.906], [5.9, 3.938, 24.329], [5.891, 5.896, 25.794], [3.917, 5.879, 27.165], [0.004, 7.833, 28.557], [1.935, 0.012, 29.926], [1.962, 1.928, 31.297], [0.022, 1.93, 32.704], [0.012, 3.952, 28.509], [1.984, 3.913, 29.94], [1.93, 5.928, 31.333], [-0.005, 5.92, 32.737], [3.924, 7.83, 28.564], [5.92, 7.844, 29.902], [5.892, 1.935, 31.284], [3.904, 1.945, 32.7], [3.915, 3.955, 28.519], [5.871, 3.941, 29.898], [5.925, 5.922, 31.322], [3.931, 5.91, 32.718]]}, "run_times": ["r²SCAN+rVV10 relaxation of a strained layer in VASP, 2 runs (32 atoms): 1,129 to 3,697 s each on 16 vCPUs (AMD EPYC).", "r²SCAN and HSE06 levels of a strained layer in VASP, 2 runs (32 atoms): 2,264 to 2,785 s each on 16 vCPUs (AMD EPYC).", "r²SCAN levels of a strained layer, without and with spin–orbit coupling, in VASP, 2 runs (32 atoms): 463 to 659 s each on 16 vCPUs (AMD EPYC, Intel Xeon).", "r²SCAN relaxation of the superlattice in VASP (96 atoms): 707 s on 60 vCPUs (AMD EPYC)."]}